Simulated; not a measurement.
{"formula": "Tl2SrZrSe4", "space_group": "P2/m", "property": "electric field gradients and quadrupole couplings", "method": {"name": "r²SCAN+rVV10", "program": "dft", "known_error": "In our tests on 74 crystals, 83 quadrupole couplings of various elements lay typically 10% from the measured ones, and within 25% four times in five, though small ones can be far off."}, "notes": ["The gradients are for atoms at rest. Vzz is the tensor's principal value of largest size. A coupling is the size of eQVzz/h, for the isotope's tabulated quadrupole moment Q (Stone, IAEA, INDC(NDS)-0833, 2021). A site's number counts its element's sites in the structure's order.", "Spin–orbit coupling is left out, which can move the gradients at and beside Tl. In our tests it moved some heavy elements' by next to nothing, and Bi's in Bi₂Se₃ by over half.", "We haven't compared a gradient at Tl1 and Tl2 with measurement, so the known error doesn't cover it."], "caution": "Some of these results are doubtful; see the notes after them.", "structure": {"cell": {"a": 7.346, "b": 4.104, "c": 7.926, "beta": 106.73}, "sites": [["Tl", "1a", 0, 0, 0], ["Tl", "1e", 0.5, 0.5, 0], ["Sr", "1f", 0, 0.5, 0.5], ["Zr", "1g", 0.5, 0, 0.5], ["Se", "2m", 0.2725, 0, 0.711], ["Se", "2n", 0.2928, 0.5, 0.2974]], "relaxed_in": "r²SCAN+rVV10", "starting_structure": "a calculated one from the Alexandria database"}, "values": {"sites": {"Tl1": {"Vzz_1e21_V_per_m2": -4.38, "asymmetry": 0.78}, "Tl2": {"Vzz_1e21_V_per_m2": -7.5, "asymmetry": 0.28}, "Sr": {"Vzz_1e21_V_per_m2": -2.99, "asymmetry": 0.67, "Vzz_axis": "at 47° to its shortest bond (to Se)", "isotope": "87Sr", "quadrupole_coupling_size_MHz": 22.1, "highest_NQR_line_MHz": 3.54}, "Zr": {"Vzz_1e21_V_per_m2": -7.1, "asymmetry": 0.22, "isotope": "91Zr", "quadrupole_coupling_size_MHz": 30.2, "highest_NQR_line_MHz": 8.99}, "Se1": {"Vzz_1e21_V_per_m2": 4.91, "asymmetry": 0.97}, "Se2": {"Vzz_1e21_V_per_m2": -8.52, "asymmetry": 0.07}}}, "ground_state": {"method": "r²SCAN+rVV10", "program": "dft", "energy_above_hull_meV_per_atom": 55, "magnetic_order": "none"}, "notes_on_the_results": {"notes": ["Where the asymmetry is near 1, Vzz's sign and axis say little.", "The remaining notes are on the crystal's structure and ground state.", "In r²SCAN+rVV10, a gap as narrow as this crystal's is often half the real one, or less."]}, "run_times": {"this_property": ["r²SCAN+rVV10 single point with electric field gradients (8 atoms, 168 k-points): 27 s on 4 vCPUs (Intel Xeon)."]}}